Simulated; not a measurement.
{"formula": "PaRu3Ga2", "space_group": "P-3m1", "property": "optical response and colour of a metal", "method": {"name": "r²SCAN", "program": "dft", "known_error": "In our tests on 21 metals, its reflectance near 633 nm missed the measured one by 4 percentage points in the median, but by 19 to 28 in copper, TiN and AuAl₂, and in an earlier test by 38 in VN."}, "notes": ["The spectrum is that of independent particles, without local fields or spin–orbit coupling. The free electrons' damping isn't calculated, but taken as 0.1 eV. The transitions between bands are smeared by 0.1 eV, and their lifetimes, which would smooth peaks and dips, are left out.", "A reflectance is a flat surface's at normal incidence, and the colour is that of its mirror reflection in daylight. They and ε are means over polarisations. The film is free-standing and has that mean ε, and the sunlight is AM1.5G. The sphere is far smaller than the wavelength, and a value for a range is a mean over photon energy.", "Correlation, which makes the electrons of a narrow f band heavier, is left out, so the real plasma energies are probably lower. r²SCAN misplaces the f levels of Pa, so the transitions from or to them are unreliable.", "The lowest plasmon is taken as the first energy at which ε₁ rises through zero with an ε₂ under 2, or under 5 if that zero is sharp. The strongest peak of energy loss can lie far higher. Over 8 eV ε₁ often grazes zero, so the plasmon can be many eV wide, and another zero could have counted. Its energy hasn't been tested against measurement.", "The remaining notes are on the crystal's structure and ground state.", "Few compounds of Pa have been made, so a missing competing phase is likelier than usual.", "DFT can miss strong correlation in the 5f bands of protactinium, so the real states at the Fermi level may be quite different."], "values": {"unscreened_plasma_energy_of_free_electrons_eV": 4.05, "least_unscreened_plasma_energy_over_polarisations_eV": 3.98, "polarisation_of_plasmon_and_onset": "none, as they are those of the mean ε", "lowest_plasmon_eV": 15.84, "interband_onset_eV": null, "reflectance_percent": {"450 nm": 51, "550 nm": 51, "633 nm": 51, "650 nm": 51}, "permittivity_at_633_nm": {"ε1": 11, "ε2": 22}, "interband_ε2": {"0.5 eV": 21, "0.75 eV": 17, "1 eV": 22, "1.25 eV": 28, "1.5 eV": 28, "2 eV": 22, "3 eV": 23, "5 eV": 14}, "colour_CIELAB": {"L*": 77, "a*": 0, "b*": 0, "C*": 1}, "sunlight_absorbed_by_an_opaque_piece_percent": 47, "daylight_through_a_10_nm_film_percent": 19, "width_of_hyperbolic_range_eV": 0.0, "absorption_of_a_small_sphere_in_water_um2_per_um3": {"400 to 700 nm": 9.0, "700 to 1350 nm": 3.8}, "mean_interband_ε2_from_800_to_2500_nm": 23}, "structure": {"cell": {"a": 4.519, "c": 5.338}, "sites": [["Pa", "1a", 0, 0, 0], ["Ru", "1b", 0, 0, 0.5], ["Ru", "2d", "1/3", "2/3", 0.1957], ["Ga", "2d", "1/3", "2/3", 0.6718]], "relaxed_in": "r²SCAN", "starting_structure": "a calculated one from the Open Quantum Materials Database"}, "ground_state": {"method": "r²SCAN", "program": "dft", "energy_above_hull_meV_per_atom": 19, "magnetic_order": "none"}, "notes_on_the_results": {"notes": ["The free electrons' plasma energy is 4.05 eV (4.0 across c and 4.2 along c). The mean ε₁ first rises through zero at 0.72 eV, but with an ε₂ of 21 that is too damped to count as a plasmon. The lowest zero that is sharp, or has little loss, is the plasmon at 15.84 eV.", "Up to 8 eV, the mean ε₂ of the transitions between bands has a local peak of 30 at 1.4 eV. It is already over 1 at 0.3 eV, the lowest energy that is looked at, so no onset is given. A clear window, in which it stays under 1 just above the plasmon, is looked for only where the plasmon lies under 5 eV.", "The absorption of a small sphere of it in water has no strong, clear peak between 0.5 and 5 eV, but rises to 38 μm² per μm³ by 5 eV. The sphere's plasmon needs ε₁ near −3.5 and a small ε₂.", "From 3.79 eV to 4.34 eV, ε₁ is negative for one polarisation and positive for another, and that is the widest of several such stretches. But to count as hyperbolic it has to be larger in size than ε₂ in both, and no such range is 0.05 eV wide. Within that stretch it comes nearest at 4.24 eV, where ε is −1.2 + 15i across c and 2.0 + 22i along c."]}, "run_times": {"this_property": ["r²SCAN single point with independent-particle optics (6 atoms, 800 k-points, 101 bands, k·p interpolation between the k-points): 79 s on 4 vCPUs (Intel Xeon)."]}}